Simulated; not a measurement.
{"formula": "NaC3H2O3N3·H2O", "space_group": "P-1", "property": "Seebeck coefficient against doping and temperature", "of": {"carriers": "holes"}, "method": {"name": "Boltzmann equation at a constant relaxation time, on HSE06's bands with spin–orbit coupling", "program": "The DFT code and BoltzTraP2 26.3.1", "known_error": "In our only tests with gaps over 1 eV in r²SCAN, on three oxides and TiCoSb, whose gaps reach 2.2 eV, it fell short of all 14 measured coefficients, typically by a third. Our tests had bands that were fitted to HSE06's levels at fewer k-points. Our checks add no k-points between the lines that a note describes, so a value can occasionally be off by several times what they show, above all where many bands cross near an edge, as in a supercell."}, "notes": ["Each mass is that of one parabolic band with as many holes and the same conductivity or Seebeck coefficient.", "The values without an axis are for grains of all orientations side by side. In so low a symmetry the axes are the conductivity's principal ones, which are found anew at each doping and temperature.", "While one sign of carrier conducts, the coefficient depends on how the relaxation time changes with energy, and not on its length. The second set of values has scattering in proportion to the density of states, which in doped crystals missed measurements by more, nearly always falling short, and sometimes had the wrong sign.", "Doping only moves the Fermi level in the static crystal's bands, which is crude at 10²¹ per cm³. Phonon drag and polarons are left out, and whether the crystal can be so doped or so heated isn't calculated.", "The remaining notes are on the crystal's structure and ground state.", "The gap in r²SCAN+rVV10 is typically 20 to 30% too narrow, by our tests."], "caution": "Some of these results are doubtful; see the notes after them.", "structure": {"cell": {"a": 3.474, "b": 9.087, "c": 9.129, "alpha": 91.43, "beta": 100.48, "gamma": 91.43}, "sites": [["Na", "2i", 0.1708, 0.3786, 0.3697], ["C", "2i", 0.1945, 0.9934, 0.3028], ["C", "2i", 0.2491, 0.7309, 0.3431], ["C", "2i", 0.3859, 0.8227, 0.1233], ["O", "2i", 0.1244, 0.1184, 0.346], ["O", "2i", 0.2297, 0.6328, 0.4349], ["O", "2i", 0.3999, 0.5825, 0.7946], ["O", "2i", 0.492, 0.8097, 0.0009], ["N", "2i", 0.1613, 0.8726, 0.3852], ["N", "2i", 0.3094, 0.9644, 0.1712], ["N", "2i", 0.3528, 0.7078, 0.2104], ["H", "2i", 0.0749, 0.8839, 0.4869], ["H", "2i", 0.3633, 0.0515, 0.1059], ["H", "2i", 0.4831, 0.4821, 0.8189], ["H", "2i", 0.451, 0.6443, 0.8854]], "relaxed_in": "r²SCAN+rVV10", "starting_structure": "a measured one from the Crystallography Open Database"}, "values": {"net_doping_per_cm3": [1e+18, 1e+19, 1e+20, 1e+21], "seebeck_coefficient_microvolt_per_K": {"300 K": [757, 559, 360, 164], "600 K": [803, 605, 406, 206], "900 K": [821, 623, 424, 223]}, "seebeck_coefficient_with_scattering_by_density_of_states_microvolt_per_K": {"300 K": [736, 538, 340, 147], "600 K": [802, 604, 406, 208], "900 K": [825, 627, 428, 228]}, "seebeck_coefficient_by_axis_microvolt_per_K": {"best conducting": {"300 K": [743, 544, 346, 151], "600 K": [796, 598, 399, 200], "900 K": [816, 618, 419, 218]}, "second": {"300 K": [786, 587, 389, 189], "600 K": [813, 614, 415, 211], "900 K": [824, 625, 426, 224]}, "third": {"300 K": [770, 572, 372, 172], "600 K": [810, 612, 413, 212], "900 K": [833, 635, 436, 235]}}, "conductivity_over_relaxation_time_1e18_per_ohm_m_s": {"300 K": [0.0016, 0.016, 0.16, 1.4], "600 K": [0.0009, 0.009, 0.089, 0.81], "900 K": [0.00063, 0.0063, 0.063, 0.58]}, "conductivity_over_relaxation_time_by_axis_1e18_per_ohm_m_s": {"best conducting": {"300 K": [0.0029, 0.029, 0.29, 2.4], "600 K": [0.0015, 0.015, 0.15, 1.3], "900 K": [0.001, 0.01, 0.1, 0.94]}, "second": {"300 K": [0.0011, 0.011, 0.11, 1.0], "600 K": [0.00072, 0.0072, 0.071, 0.66], "900 K": [0.00052, 0.0052, 0.051, 0.48]}, "third": {"300 K": [0.00082, 0.0081, 0.08, 0.71], "600 K": [0.00049, 0.0049, 0.048, 0.44], "900 K": [0.00036, 0.0036, 0.035, 0.33]}}, "fermi_level_below_the_valence_band_top_eV": {"300 K": [-0.19, -0.13, -0.07, 0.0], "600 K": [-0.42, -0.3, -0.18, -0.05], "900 K": [-0.66, -0.48, -0.3, -0.12]}, "conductivity_mass_in_electron_masses": {"300 K": [17, 17, 18, 21], "600 K": [31, 31, 32, 35], "900 K": [44, 44, 45, 48]}, "seebeck_mass_in_electron_masses": {"300 K": [7.7, 7.7, 7.6, 7.0], "600 K": [5.5, 5.5, 5.5, 5.0], "900 K": [4.2, 4.2, 4.2, 3.9]}, "highest_power_factor_over_relaxation_time_1e10_W_per_m_K2_s": {"300 K": 3.8, "600 K": 3.4, "900 K": 2.9}, "doping_at_that_power_factor_per_cm3": {"300 K": 7e+20, "600 K": 1e+21, "900 K": 1e+21}, "seebeck_coefficient_at_that_power_factor_microvolt_per_K": {"300 K": 190, "600 K": 206, "900 K": 223}, "gap_of_these_bands_eV": 6.17}, "ground_state": {"method": "r²SCAN+rVV10", "program": "dft", "energy_above_hull_meV_per_atom": 5, "magnetic_order": "none"}, "notes_on_the_results": {"notes": ["The holes are so heavy that they may hop rather than move in bands, which the calculation assumes.", "HSE06's levels were calculated at every k-point. A rough fit to them, from r²SCAN's bands, served only to choose the first of those k-points.", "The bands have a gap of 6.17 eV, against a gap of 5.17 eV in r²SCAN with spin–orbit coupling.", "Within 0.3 eV of their top, the valence bands have maxima at the zone-boundary point k = (0, 0.5, 0) (one valley) and at Γ (one valley, 0.06 eV lower). Here k is in the reciprocal axes of the conventional cell. Valleys with a barrier of under 15 meV between them count as one. Where two bands cross, the interpolation can make the crossing look like a valley.", "The sums count the calculated bands' states within 1.2 eV of the band edges, with BoltzTraP2's limit on the Fermi function's argument (fd._FD_XMAX) set to 60. For the second set, our script finds the mean squared velocity at each energy in bins of 0.005 meV, on up to eight randomly shifted k-meshes.", "BoltzTraP2 interpolated the bands from 292 k-points that symmetry leaves distinct, and misses further points near the edges by about 1 meV. The crystal's lattice planes lie up to 9.1 Å apart, so each k-point near a band edge was put on a line of 12 across the zone, at right angles to those planes. As a check, the sums were repeated with lines of half as many, and with a Fourier series that is smoother from one line to the next, each time with other random shifts. That changes the given tables of Seebeck coefficients and conductivities by 3% or less, with a coefficient's size taken as at least 86 μV/K and at most 500.", "The highest power factor is sought among the dopings of 10¹⁷ to 10²¹ per cm³ that give the coefficient the carriers' own sign, and leave the Fermi level within 0.5 eV of the gap. At 600 and 900 K it is still rising at one of those limits.", "The remaining notes are on the crystal's structure and ground state.", "Its volume ends 5% smaller than in the measured structure from which it began. The calculation leaves out thermal and zero-point expansion."]}, "run_times": {"this_property": ["r²SCAN single point, 2 runs (30 atoms): 7 s (40 k-points) and 12 s (144 k-points) on 16 vCPUs (AMD EPYC).", "r²SCAN single point with band energies, 2 runs (30 atoms, 40 k-points): 12 s (bands at 45 k-points) and 25 s (bands at 102 k-points) on 16 vCPUs (AMD EPYC).", "r²SCAN+SOC single point with band energies, 4 runs (30 atoms, 40 k-points): from 19 s (bands at 11 k-points) to 45 s (bands at 74 k-points) on 16 vCPUs (AMD EPYC), summing to 2.1 min.", "Gaussian-process model of a hybrid's correction to the bands, 5 runs: 1 to 5 s each on 4 vCPUs (Intel Xeon), summing to 14 s.", "HSE06+SOC single point with band energies, 4 runs (30 atoms, 20 k-points, light settings): from 98 s (bands at 12 k-points) to 2.2 min (bands at 18 k-points) on 16 vCPUs (AMD EPYC), summing to 7.7 min.", "HSE06+SOC single point with band energies, 5 runs (30 atoms, 20 k-points, light settings): from 12 min to 34 min (both of those: bands at 70 k-points) on 16 vCPUs (Intel Xeon), summing to 93 min.", "BoltzTraP2, band interpolation and Boltzmann transport, 3 runs (30 atoms, 16 bands): from 23 s (148 irreducible k-points) to 28 s (292 irreducible k-points) on 4 vCPUs (Intel Xeon), summing to 76 s.", "BoltzTraP2, band interpolation and search for valleys (30 atoms, 16 bands, 74 irreducible k-points): 2 s on 4 vCPUs (Intel Xeon).", "Together these used 28 vCPU-hours."]}}